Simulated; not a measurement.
{"formula": "K2OsBr6", "space_group": "I4/mmm", "property": "a calculation that gave no result", "of": {"calculation": "magnetocrystalline anisotropy", "settings": {"functional": "r2SCAN", "self-consistent": true}}, "method": {"name": "magnetocrystalline anisotropy, for the crystal as relaxed in r²SCAN+rVV10", "program": "dft"}, "notes": ["The remaining notes are on the crystal's structure and ground state.", "The ground state's two gaps alone don't show whether spin–orbit coupling has inverted the bands.", "Without a U, the gap in r²SCAN+rVV10 of a compound with moments on an open d shell can be several times too narrow.", "With spin–orbit coupling a gap in r²SCAN+rVV10 is usually too narrow, unless the bands are inverted, so it needn't be nearer the real one than the gap without.", "The magnetic orders were compared without spin–orbit coupling, which is strong on Os, and can change which is lowest.", "r²SCAN+rVV10 can choose the wrong magnetic order, or give one to a crystal that really has none."], "caution": "The crystal's structure or ground state is in some doubt; see the notes after the results.", "structure": {"cell": {"a": 7.466, "c": 9.604}, "sites": [["K", "4d", 0, 0.5, 0.25], ["Os", "2a", 0, 0, 0], ["Br", "4e", 0, 0, 0.2553], ["Br", "8h", 0.2373, 0.2373, 0]], "relaxed_in": "r²SCAN+rVV10", "starting_structure": "a measured one from the Crystallography Open Database"}, "ground_state": {"method": "r²SCAN+rVV10", "program": "dft", "energy_above_hull_meV_per_atom": 5, "magnetic_order": "antiferromagnetic", "kind_of_order_is_decided_in_this_method": false}, "notes_on_the_results": {"notes": ["The anisotropy is not settled, since with spin–orbit coupling it is left with under 0.1 eV of gap. The finest k-mesh has 32 points, with a smearing of 0.05 eV.", "The remaining notes are on the crystal's structure and ground state.", "The crystal's relaxation began in space group Fm-3m with 9 atoms in the primitive cell, and didn't keep that symmetry.", "The crystal lies 5 meV per atom above another structure of this formula, one from our own calculations in space group P2_1/c.", "The magnetic order is undecided, since the states that were compared may fill their orbitals differently.", "Against the structure on which the magnetic orders were first compared, the lowest one's relaxation strains the crystal by up to 6.0% and shifts atoms by up to 0.12 Å.", "By the formula's charges, its Os has four 5d electrons, and in an octahedron spin–orbit coupling usually leaves such an ion with no moment (J = 0). So the real crystal may well have no moments on Os, and no order of them. In our tests K₂OsBr₆ and Ba₂YIrO₆ kept their moments even with the coupling, though both are really non-magnetic (Warzanowski et al., doi:10.1103/PhysRevB.108.125120, 2023; and Hammerath et al., arXiv:1707.06027, 2017)."]}, "run_times": {"this_calculation": ["r²SCAN single point with force-theorem magnetic anisotropy, stopped by an error (18 atoms, 32 k-points, spin-polarised): 43 s on 16 vCPUs (AMD EPYC).", "r²SCAN single point (18 atoms, 32 k-points, spin-polarised): 33 s on 4 vCPUs (AMD EPYC).", "pymatgen, Ewald sums of magnetic dipoles: 1 s on 4 vCPUs (AMD EPYC).", "r²SCAN+SOC single point (18 atoms, 32 k-points): 93 s on 16 vCPUs (AMD EPYC).", "Together these used 39 vCPU-minutes."]}}